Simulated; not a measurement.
{"material": "amorphous Zn₈₀W₂₀ oxide", "nominal_atomic_percent": {"O": 58.33, "W": 8.33, "Zn": 33.33}, "how_its_cells_were_made": "The learned potential PET-MAD-S 1.6 cooled 6 melts of about 96 atoms (starting temperature 3600 to 4200 K) at 80 to 91 K/ps, with its pressure corrected to DFT's, to 45% of their starting temperature, and then to 300 K in a few ps. VASP, in r²SCAN+rVV10 without spin, then relaxed each glass's atoms and volume at 0 K. Springs kept the hot anions from pairing. So fast a quench leaves more disorder than a real glass has, and the composition may really crystallise or unmix.", "cell": "Number 4 of 6. One cell's values scatter about the glass's.", "atoms_in_the_cell": {"O": 56, "W": 8, "Zn": 32}, "structure": {"method": "A learned potential's quench, last relaxed in r²SCAN+rVV10 by our DFT code.", "cubic_cell_side_angstrom": 10.798, "positions_angstrom": {"O": [[4.69, 1.37, 10.38], [9.11, 0.6, 6.1], [3.02, 10.28, 5.39], [3.39, 4.12, 1.91], [9.56, 6.29, 0.14], [1.4, 4.82, 5.2], [6.73, 6.44, 4.97], [9.55, 5.61, 3.07], [7.39, 4.62, 0.83], [9.12, 5.8, 6.82], [3.84, 0.32, 3.08], [9.19, 10.72, 2.58], [6.0, 7.87, 10.07], [2.06, 1.8, 10.7], [7.62, 5.47, 9.02], [4.0, 6.18, 4.14], [1.51, 9.92, 2.61], [0.82, 9.56, 10.7], [5.42, 8.64, 4.61], [4.3, 3.4, 5.02], [1.98, 1.96, 3.84], [8.36, 10.14, 10.4], [7.35, 2.04, 0.65], [10.11, 0.54, 8.55], [2.49, 6.78, 1.88], [8.09, 2.88, 3.21], [9.0, 8.32, 8.38], [0.78, 9.59, 7.22], [6.5, 0.77, 5.07], [3.61, 9.51, 0.55], [0.46, 0.0, 4.89], [1.94, 4.38, 10.46], [5.04, 5.52, 6.61], [0.34, 3.54, 1.8], [8.3, 8.94, 5.22], [5.81, 4.6, 2.86], [5.14, 6.63, 1.38], [10.55, 8.07, 2.06], [6.19, 10.08, 1.99], [7.78, 2.71, 8.78], [7.72, 7.66, 2.08], [2.71, 4.73, 7.74], [10.02, 3.23, 5.1], [4.98, 4.28, 9.92], [10.32, 3.58, 9.78], [4.9, 2.29, 7.78], [10.27, 1.29, 0.5], [3.11, 6.93, 9.63], [6.72, 10.64, 8.16], [1.2, 1.71, 6.88], [0.49, 6.26, 8.69], [5.32, 2.2, 2.17], [6.34, 8.04, 7.19], [7.07, 3.45, 5.95], [3.46, 10.0, 8.63], [3.59, 7.7, 6.54]], "W": [[2.04, 5.6, 9.15], [6.83, 3.26, 1.99], [9.34, 6.84, 1.8], [0.02, 0.39, 6.9], [3.9, 5.81, 2.38], [5.27, 7.33, 5.98], [0.46, 2.71, 0.23], [2.18, 0.13, 3.96]], "Zn": [[1.16, 2.92, 5.33], [3.67, 3.08, 0.07], [5.48, 2.14, 5.99], [4.64, 4.18, 7.98], [6.05, 4.61, 4.81], [7.27, 8.96, 9.12], [4.87, 0.51, 8.52], [7.72, 4.41, 7.42], [5.55, 10.47, 3.84], [4.21, 8.54, 9.72], [6.08, 2.56, 9.64], [8.32, 2.21, 5.19], [6.0, 8.41, 1.14], [9.46, 10.2, 4.31], [7.82, 0.17, 1.29], [10.09, 9.45, 9.54], [7.29, 10.34, 6.36], [2.68, 9.29, 7.02], [9.32, 6.45, 8.88], [2.39, 10.7, 10.19], [3.22, 4.96, 5.66], [9.97, 3.71, 3.27], [4.69, 0.32, 1.2], [6.14, 5.86, 10.29], [8.52, 7.59, 6.57], [8.21, 0.89, 9.17], [2.04, 8.53, 1.23], [10.6, 10.25, 1.44], [10.5, 5.12, 5.84], [3.82, 2.71, 3.32], [7.22, 7.97, 3.91], [8.46, 4.0, 10.1]]}}, "density": {"method": "The volume that VASP's r²SCAN+rVV10 gave after the learned potential's quench.", "known_error": "It was 4% from the measured density (root mean square) in 45 oxide glasses and dense films.", "g_per_cm3": 5.88}, "thermal_conductivity": {"method": "Calculated by the harmonic theory of Allen and Feldman, in r²SCAN+rVV10 without spin, by our plane-wave PAW DFT code. That relaxed the cell's atoms again at its volume, to 0.003 eV/Å, and found its force constants by perturbation theory, at 500 eV and Γ. They were interpolated to 4×4×4 wavevectors, with the long-ranged forces of the Born charges. A mode's diffusivity sums its couplings to the others by the heat flux, and we gave that sum's delta function a Gaussian's standard deviation of 0.96 meV, which is four spacings of the lower half of the modes. The modes have Bose–Einstein statistics, and the structure is frozen at every temperature. Anharmonicity, the long free paths of sound waves, any electrons' heat and a film's interfaces are left out.", "known_error": "It usually reads low, and it failed its check on films. For about 55 bulk oxide glasses at room temperature, it gave a median 0.8 of the measured value, and 0.65 to 1.1 for eight in ten. About a quarter of those were measured as diffusivities, which we multiplied by our own heat capacities. For 19 oxide and nitride films the median was 0.8 too, but that range was 0.5 to 1.6, and it predicted the changes between one laboratory's films no better than assuming none. In–Zn and In–Ga–Zn oxides read 0.45 to 0.75, and no oxide of Hf or Zr could be checked. Other temperatures are nearly unchecked, and the cold values can be much lower still, as Si₃N₄'s was at 100 K.", "at_300_k_w_per_m_k": 0.647, "along_x_y_and_z_at_300_k_w_per_m_k": [0.667, 0.636, 0.639], "by_temperature_w_per_m_k": {"100 K": 0.415, "150 K": 0.515, "200 K": 0.577, "250 K": 0.619, "300 K": 0.647, "400 K": 0.683, "500 K": 0.702, "600 K": 0.714}}, "dielectric_response": {"method": "Perturbation theory in r²SCAN+rVV10 by our DFT code, on a shifted 2×2×2 mesh, with the ions' part from the harmonic modes at Γ. One soft mode can dominate that part in a cell.", "known_error": "These weren't themselves checked against measurements. In 356 oxide cells both constants were a median 2% above those of a method in VASP, whose static constant erred by about 25% against measured oxides. That one was 1.6 to 1.8 times too high for five of nine films with much La or Zr, and only 0.4 to 0.6 of the four highest measured constants, those of Nb₂O₅, SrTa₂O₆, LaLuO₃ and a bismuth borate.", "electronic_dielectric_constant": 3.9, "static_dielectric_constant": 16.1, "mean_born_charges_e": {"O": -1.96, "W": 4.93, "Zn": 2.19}}, "run_times": ["r²SCAN+rVV10 relaxation, perturbation theory with a field and Allen–Feldman sums in our DFT code (96 atoms): 478 s on 16 vCPUs (AMD EPYC)."]}